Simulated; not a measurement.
{"formula": "La2Ru3Ge5", "space_group": "Ibam", "property": "pair of antisites", "of": {"defect": "Ge and Ru on each other's sites", "charge": 0}, "method": {"name": "r²SCAN supercell, relaxed in a fixed cell", "program": "dft", "known_error": "It wasn't checked against measurement; in our tests larger cells changed it by up to 0.52 eV, and may change it by more where the two atoms aren't neighbours or leave their sites."}, "notes": ["Two nearby atoms of unlike elements, from among Ge, La and Ru, were exchanged in a supercell of 60 atoms that repeats every 10.0 Å, and all atoms were relaxed in the fixed cell.", "An element's sites are numbered in the order in which the structure lists them."], "caution": "The crystal's structure or ground state is in some doubt; see the notes after the results.", "values": {"energy_to_exchange_two_nearby_atoms_eV": 1.85}, "structure": {"cell": {"a": 10.03, "b": 12.557, "c": 5.929}, "sites": [["La", "8j", 0.2308, 0.3643, 0], ["Ru", "4a", 0, 0, 0.25], ["Ru", "8j", 0.0946, 0.6451, 0], ["Ge", "4b", 0.5, 0, 0.25], ["Ge", "8g", 0, 0.2117, 0.25], ["Ge", "8j", 0.1669, 0.0925, 0]], "relaxed_in": "r²SCAN", "starting_structure": "a calculated one from the Materials Project"}, "ground_state": {"method": "r²SCAN", "program": "dft", "energy_above_hull_meV_per_atom": 14, "magnetic_order": "none"}, "notes_on_the_results": {"notes": ["The cheapest pair that stays exchanged is Ge2–Ru2 (2.52 Å), whose exchange takes 1.85 eV.", "The mean distance to the atoms that were nearest to each site goes from 2.61 to 2.66 Å with Ru on Ge2's site (2 Ru and 3 Ge, which end at 2.48 to 2.82 Å) and from 2.52 to 2.59 Å with Ge on Ru2's site (4 Ge and 1 Ru, which end at 2.48 to 2.72 Å).", "One Ru lies 6.3 Å away, about as far as the supercell reaches, yet its bond to one Ge, which is 5.9 Å from the defect, goes from 2.66 to 2.81 Å. So the distortion may be that of the defect and its copies together, and a lone one's may differ. A learned potential (PET-OMat) gave DFT its first guesses, and found no other low minimum by pushing the atoms around this pair, leaving aside any in which it goes back. Also relaxed: Ge3–Ru2 (2.48 Å), 0.24 eV higher; Ge2–Ru1 (2.66 Å), 0.79 eV higher; Ge3–La (3.04 Å), 0.84 eV higher; Ge3–Ru1 (2.52 Å), 0.97 eV higher; La–Ru2 (3.78 Å), 4.56 eV higher. Part of that comparison is only on the relaxation's coarser k-points. La–Ru2 (3.26 Å) doesn't count, since on relaxing one of the two atoms goes back to its own site. Further pairs were relaxed only with that potential, which puts Ge1–Ru2 (2.53 Å), Ge1–La (3.23 Å), Ge1–Ru1 (5.02 Å) and 5 more higher, though it can misrank them.", "The remaining notes are on the crystal's structure and ground state.", "Learned potentials relaxed some other structures of this formula and put them higher, and DFT didn't calculate them, so one may still be lower."]}, "run_times": {"this_property": ["The learned potential PET-OMat, relaxations of a supercell with an antisite pair, 2 runs (60 atoms): 43 s (1 defect position) and 45 s (14 defect positions) on 16 vCPUs (AMD EPYC).", "r²SCAN relaxation in a fixed cell, 9 runs (60 atoms, 16 k-points): from 56 s (7 steps) to 4.8 min (27 steps) on 16 vCPUs (AMD EPYC), summing to 16 min.", "r²SCAN single point, 17 runs: from 25 s (20 atoms, 432 k-points) to 5.5 min (60 atoms, 144 k-points) on 16 vCPUs, summing to 36 min.", "r²SCAN single point (20 atoms, 48 k-points): 15 s on 4 vCPUs (AMD EPYC).", "Together these used 14 vCPU-hours.", "Its runs, timed or not, include those on the perfect crystal."]}}